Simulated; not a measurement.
{"formula": "MgCrF5", "space_group": "C2/c", "property": "electronic permittivity and Born charges", "method": {"name": "HSE06 perturbation theory, with the ions held, on the structure from r²SCAN+U (U = 1 eV on Cr), in its magnetic order", "program": "dft", "known_error": "In our tests of HSE06 on 15 magnetic insulators, beside four in which it gave no value or didn't finish, the electronic permittivity was typically 6% from the measured one, and no crystal's mean error was much over 10%, except in two compounds of Eu, whose values were 20 and 51% too high."}, "notes": ["The indices and the reflectance, at normal incidence, hold well below the gap and above the vibrations, and the polarisability is by Clausius and Mossotti's relation. A single permittivity is a mean over directions, and the single index and the reflectance follow from the mean electronic permittivity. The principal indices are listed lowest first, and the birefringence is their spread.", "Tensors have x along a and y in the plane of a and b, and a Born tensor is that of the atom at its site's listed position, with a row for each direction of the field. An element's sites are numbered in the structure's order.", "The structure's stability wasn't tested in HSE06.", "The remaining notes are on the crystal's structure and ground state.", "In our tests on five chlorides and bromides, the gap in r²SCAN with a U was up to 1.5 eV too narrow. We have tested no fluoride, whose gap may be several eV too narrow.", "r²SCAN+U can choose the wrong magnetic order, or give one to a crystal that really has none."], "caution": "The crystal's structure or ground state is in some doubt; see the notes after the results.", "structure": {"cell": {"a": 8.374, "b": 6.105, "c": 7.251, "beta": 115.75}, "sites": [["Mg", "4e", 0, 0.4708, 0.25], ["Cr", "4a", 0, 0, 0], ["F", "4e", 0, 0.1121, 0.25], ["F", "8f", 0.0219, 0.3035, 0.9576], ["F", "8f", 0.247, 0.0404, 0.6346]], "relaxed_in": "r²SCAN+U (U = 1 eV on Cr)", "starting_structure": "a calculated one from the Materials Project"}, "values": {"electronic_permittivity": 2.18, "refractive_index": 1.48, "principal_refractive_indices": [1.47, 1.476, 1.487], "birefringence": 0.017, "reflectance_below_the_gap": 0.037, "electronic_polarisability_Å3_per_formula_unit": 5.64, "electronic_permittivity_tensor": [[2.17, 0, 0.01], [0, 2.21, 0], [0.01, 0, 2.17]], "born_charges_e": [{"site": "Mg", "mean": 2.3, "tensor": [[2.32, 0, 0.06], [0, 2.41, 0], [0.12, 0, 2.16]]}, {"site": "Cr", "mean": 3.13, "tensor": [[3.13, -0.22, 0.06], [-0.07, 3.11, 0.02], [0.04, 0.25, 3.14]]}, {"site": "F1", "mean": -1.1, "tensor": [[-0.77, 0, 0.59], [0, -0.81, 0], [0.59, 0, -1.71]]}, {"site": "F2", "mean": -1.09, "tensor": [[-0.7, -0.17, 0.13], [-0.13, -1.68, 0.18], [0.13, 0.18, -0.89]]}, {"site": "F3", "mean": -1.07, "tensor": [[-1.64, -0.11, -0.49], [-0.09, -0.68, -0.05], [-0.5, -0.04, -0.9]]}]}, "ground_state": {"method": "r²SCAN+U", "program": "dft", "energy_above_hull_meV_per_atom": 50, "magnetic_order": "ferromagnetic", "kind_of_order_is_decided_in_this_method": false}, "notes_on_the_results": {"notes": ["The remaining notes are on the crystal's structure and ground state.", "Another structure of this formula, one built by analogy with a form of BaCrF₅, in space group P2_12_12_1, lies 7 meV per atom below the crystal.", "The magnetic order is undecided, since the lowest states are too close to rank with confidence.", "The gap depends on the order: in r²SCAN+U and on the same k-points, another state, with opposed spins and no net moment, has a gap that is 0.17 eV wider."]}, "run_times": {"this_property": ["HSE06 single point (14 atoms, 16 k-points, spin-polarised): 21 s on 16 vCPUs (Intel Xeon).", "HSE06 DFPT permittivity and Born charges with their ground state (14 atoms, 16 k-points, further k-points of its own for the field's response, spin-polarised): 5.2 min on 16 vCPUs (Intel Xeon).", "Together these used 88 vCPU-minutes."]}}